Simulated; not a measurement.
{"subject": "Segregation of Ru to the coincidence interface of Mo(110) with Ti-terminated TiN(111)", "series": ["Guests at the coincidence interface of Mo(110) with Ti-terminated TiN(111), in which the guest changes", "Ru at the interfaces of Mo (bcc), in which the other material or the faces that meet changes"], "method": "Plane-wave PAW r²SCAN, at a cutoff of 510 eV, with no spin–orbit coupling, zero-point energy or entropy. The periodic cell has 175 sites and one guest for every 0.98 nm² of the interface, 7.7 Å from its images. Its size is fixed, and its second interface, whose atoms are held, is 13.5 Å away across the Mo. The learned potential PET-MAD proposed forms at the interface from 43 starts. r²SCAN relaxed 9 of those forms, mostly the likeliest to be lowest. The perfect crystal, in a cell of 128 sites, was searched likewise. The starts had the guest both on sites and in holes, and an atom that it replaces goes to the perfect crystal. A guest beside a vacancy wasn't tried, and a large one may lie lower there. Nor was it tried on the sites of the TiN or inside that, where it may lie lower. Relaxations ran to 0.015 eV/Å, looser than the program's default, on 4 k-points with a Gaussian smearing of 0.25 eV. Each energy is a single point on 24 k-points, at a smearing of 0.15 eV, with a search for lower electronic states, extrapolated to no smearing. In those the program solves a few k-points and interpolates to the rest, which isn't its default, and the search's trials take a coarser mesh. The other cells' meshes are about as dense. The other methods are such single points on r²SCAN's lowest structures, scaled to their own volume of Mo: PBEsol (480 eV, lengths × 0.9932) and RPBE (480 eV, lengths × 1.008). Neighbours are an element's atoms up to 1.25 times as far as its nearest. A segregation energy is a form's energy less that of the guest's lowest form in the perfect crystal, so a negative one means that the interface binds it. Whether the guest would dissolve or precipitate isn't tested.", "known_errors": "In our tests on 6 cases at interfaces, twice the area moved the lowest segregation energy by 0.04 eV on average (8% of the mean size, and at most 0.11 eV), and the change in the work of separation by 0.07 eV on average (8% of the mean size, and at most 0.18 eV). Harder searches on other potentials found a form over 0.05 eV lower, in the bulk or at the interface, in none of 20 random cases, and on the faces in 4 of 20. None of those tests had a compound wire or SiO2. ", "lab_check": "Too few measurements could be compared to pass or fail our segregation energies at interfaces. Against the only one, a loosely measured enthalpy at Al's interface with Al₂O₃, r²SCAN bound the guest too weakly, by 57% of the measured size.", "clean_interface": {"method": "r²SCAN", "surface_cells_of_wire_and_partner": [14, 13], "angle_between_their_shortest_lattice_vectors_deg": 0.8, "wire_strain_percent": 0, "partner_principal_strains_percent": [0.2, -2.7], "wire_thickness_A": 13.5, "partner_thickness_A": 9.7, "wire_atoms_in_a_full_layer": 14, "wire_atoms_added_at_the_interface": 0, "wires_outer_layers": [{"atoms": 14, "spacing_from_the_partners_first_layer_A": 2.35}], "pairs_across_the_interface": {"Mo-N": {"shortest_A": 3.59}, "Mo-Ti": {"shortest_A": 2.71, "within_3.77_A": {"pairs_per_nm2": 51.9, "mean_A": 3.07}}}, "work_of_separation_J_m2": 5.09, "work_of_parting_one_layer_within_the_wire_J_m2": 6.05, "found_by": "learned potentials' searches over translations and the number of the wire's atoms, with the lowest forms relaxed in r²SCAN. The orientation and termination were chosen, and the interface was kept sharp."}, "in_the_perfect_crystal": [{"form": "in place of Mo", "r²SCAN": {"site_without_the_guest": {"neighbours": "14 Mo at a mean 2.91 Å", "Voronoi_volume_A3": 15.6}, "guest_to_neighbours_A": {"Mo": [2.74, 2.74, 2.74, 2.74, 2.74, 2.74, 2.74, 2.74, 3.12, 3.12, 3.12, 3.12, 3.12, 3.12]}, "guest_Voronoi_volume_A3": 15.7, "largest_move_of_the_host_A": 0.03, "guest_Bader_charge_e": -0.86, "guest_Hirshfeld_moment_muB": 0.0}, "PBEsol": {"guest_Hirshfeld_moment_muB": 0.0}, "RPBE": {"guest_Hirshfeld_moment_muB": 0.0}}], "at_the_interface": [{"form": "in place of Mo, 1.2 Å from the plane", "such_places_per_nm2": 1.02, "r²SCAN": {"site_without_the_guest": {"neighbours": "10 Mo at a mean 2.89 Å, 3 Ti at a mean 2.97 Å and 3 N at a mean 4.15 Å", "Voronoi_volume_A3": 16.2}, "guest_to_neighbours_A": {"Ti": [2.68, 3.02, 3.14], "Mo": [2.68, 2.7, 2.7, 2.71, 2.74, 2.78, 3.1, 3.12, 3.17, 3.21], "N": [3.58, 4.31]}, "guest_Voronoi_volume_A3": 16.1, "largest_move_of_the_host_A": 0.05, "guest_Bader_charge_e": -1.17, "guest_Hirshfeld_moment_muB": 0.0, "segregation_energy_eV": -0.63}, "PBEsol": {"guest_Hirshfeld_moment_muB": 0.0}, "RPBE": {"guest_Hirshfeld_moment_muB": 0.0}}, {"form": "in place of Mo, 1.2 Å from the plane", "such_places_per_nm2": 1.02, "r²SCAN": {"site_without_the_guest": {"neighbours": "10 Mo at a mean 2.90 Å, 3 Ti at a mean 2.98 Å and 3 N at a mean 4.08 Å", "Voronoi_volume_A3": 16.4}, "guest_to_neighbours_A": {"Ti": [2.68, 2.92, 3.26], "Mo": [2.69, 2.7, 2.72, 2.73, 2.74, 2.78, 3.11, 3.13, 3.19, 3.2], "N": [3.58, 4.22, 4.41]}, "guest_Voronoi_volume_A3": 16.2, "largest_move_of_the_host_A": 0.05, "guest_Bader_charge_e": -1.17, "guest_Hirshfeld_moment_muB": 0.0, "segregation_energy_eV": -0.63}}, {"form": "in place of Mo, 1.2 Å from the plane", "such_places_per_nm2": 1.02, "r²SCAN": {"site_without_the_guest": {"neighbours": "10 Mo at a mean 2.89 Å and 3 Ti at a mean 2.92 Å", "Voronoi_volume_A3": 16.1}, "guest_to_neighbours_A": {"Ti": [2.67, 2.89, 3.05], "Mo": [2.71, 2.72, 2.74, 2.76, 2.76, 2.78, 3.07, 3.12, 3.13, 3.14]}, "guest_Voronoi_volume_A3": 16.0, "largest_move_of_the_host_A": 0.05, "guest_Bader_charge_e": -1.25, "guest_Hirshfeld_moment_muB": 0.0, "segregation_energy_eV": -0.62}}, {"form": "in place of Mo, 1.2 Å from the plane", "such_places_per_nm2": 1.02, "r²SCAN": {"site_without_the_guest": {"neighbours": "10 Mo at a mean 2.89 Å and 3 Ti at a mean 2.92 Å", "Voronoi_volume_A3": 16.2}, "guest_to_neighbours_A": {"Ti": [2.68, 2.98, 2.99], "Mo": [2.69, 2.72, 2.74, 2.75, 2.76, 2.79, 3.09, 3.13, 3.14, 3.14]}, "guest_Voronoi_volume_A3": 16.1, "largest_move_of_the_host_A": 0.04, "guest_Bader_charge_e": -1.23, "guest_Hirshfeld_moment_muB": 0.0, "segregation_energy_eV": -0.62}}, {"form": "in place of Mo, 1.2 Å from the plane", "such_places_per_nm2": 1.02, "r²SCAN": {"site_without_the_guest": {"neighbours": "10 Mo at a mean 2.91 Å, 4 Ti at a mean 3.13 Å and 3 N at a mean 4.01 Å", "Voronoi_volume_A3": 16.5}, "guest_to_neighbours_A": {"Mo": [2.71, 2.72, 2.73, 2.75, 2.77, 2.78, 3.13, 3.16, 3.17, 3.21], "Ti": [2.71, 2.81], "N": [3.59, 4.12, 4.24]}, "guest_Voronoi_volume_A3": 16.4, "largest_move_of_the_host_A": 0.04, "guest_Bader_charge_e": -1.19, "guest_Hirshfeld_moment_muB": 0.0, "segregation_energy_eV": -0.62}}, {"form": "in place of Mo, 1.2 Å from the plane", "such_places_per_nm2": 1.02, "r²SCAN": {"site_without_the_guest": {"neighbours": "10 Mo at a mean 2.90 Å and 3 Ti at a mean 2.94 Å", "Voronoi_volume_A3": 16.3}, "guest_to_neighbours_A": {"Mo": [2.69, 2.73, 2.73, 2.74, 2.77, 2.78, 3.12, 3.13, 3.14, 3.17], "Ti": [2.7, 2.89, 3.13]}, "guest_Voronoi_volume_A3": 16.2, "largest_move_of_the_host_A": 0.04, "guest_Bader_charge_e": -1.22, "guest_Hirshfeld_moment_muB": 0.0, "segregation_energy_eV": -0.61}}, {"form": "in place of Mo, 1.2 Å from the plane (the roomiest site)", "such_places_per_nm2": 1.02, "r²SCAN": {"site_without_the_guest": {"neighbours": "10 Mo at a mean 2.91 Å, 3 Ti at a mean 2.97 Å and 3 N at a mean 3.97 Å", "Voronoi_volume_A3": 16.5}, "guest_to_neighbours_A": {"Mo": [2.71, 2.72, 2.73, 2.76, 2.77, 2.78, 3.13, 3.15, 3.16, 3.19], "Ti": [2.74, 2.79, 3.28], "N": [3.64, 4.07, 4.11]}, "guest_Voronoi_volume_A3": 16.3, "largest_move_of_the_host_A": 0.03, "guest_Bader_charge_e": -1.2, "guest_Hirshfeld_moment_muB": 0.0, "segregation_energy_eV": -0.61}}, {"form": "in place of Mo, 3.4 Å from the plane (the tightest site)", "such_places_per_nm2": 1.02, "r²SCAN": {"site_without_the_guest": {"neighbours": "14 Mo at a mean 2.90 Å", "Voronoi_volume_A3": 15.5}, "guest_to_neighbours_A": {"Mo": [2.71, 2.72, 2.72, 2.73, 2.73, 2.75, 2.76, 2.78, 3.09, 3.11, 3.11, 3.11, 3.12, 3.13]}, "guest_Voronoi_volume_A3": 15.6, "largest_move_of_the_host_A": 0.06, "guest_Bader_charge_e": -0.84, "guest_Hirshfeld_moment_muB": 0.0, "segregation_energy_eV": -0.09}}], "lowest_form": {"segregation_energy_eV": {"r²SCAN": -0.63, "PBEsol": -0.59, "RPBE": -0.59}, "agreement": "The methods agree on the sign. In r²SCAN, PBEsol and RPBE the interface binds the guest. They span 0.04 eV, or 6% of the largest."}, "cohesion": {"method": "The cell is parted between its two materials by 13 Å of vacuum, with a dipole correction, and relaxed. The change in the work of separation is the guest's energy on the faces less that in its lowest form at the interface (Rice and Wang's measure), so a positive one strengthens it and a negative one embrittles it. This is ideal brittle parting, with no plasticity, and it matters only as far as the guest gathers there. r²SCAN relaxed 4 of the potential's forms on the faces. The two materials stay joined at the cell's second interface.", "lab_check": "This sort missed its lab check, of the sign of a guest's effect on adhesion. With the guest in the lowest form that counted on either face, r²SCAN (in some cases r²SCAN+rVV10) had the right sign in 12 of 13 cases where it lowers a measured adhesion, and in 6 of 11 where it raises one (3 of 11 before we found values on oxides' faces unsound, and stopped counting them). With the guest kept on the wire's face those were 9 of 13 and 9 of 11. Most of the measurements are loose, and a bare face can be far more reactive than a real one.", "doubts": ["Some of these results are doubtful; see the notes after them."], "with_the_guest_on_the_face_of_the_wire": {"form": "in place of Mo, in the outermost plane of the face of Mo", "r²SCAN": {"site_without_the_guest": {"neighbours": "10 Mo at a mean 2.87 Å"}, "guest_to_neighbours_A": {"Mo": [2.59, 2.59, 2.74, 2.74, 2.75, 2.75, 3.0, 3.0, 3.14, 3.14]}, "largest_move_of_the_host_A": 0.04, "guest_Bader_charge_e": -0.82, "guest_Hirshfeld_moment_muB": 0.0, "change_in_work_function_eV": -0.02, "segregation_energy_eV": -0.63}, "PBEsol": {"guest_Hirshfeld_moment_muB": 0.0}, "RPBE": {"guest_Hirshfeld_moment_muB": 0.0}, "change_in_work_of_separation_eV_per_guest": {"r²SCAN": 0.01, "PBEsol": 0.03, "RPBE": -0.03}, "at_this_coverage": {"r²SCAN": {"J_m2": 0.0, "percent_of_the_clean_work": 0.0}}, "agreement": "In r²SCAN, PBEsol and RPBE the value is within 0.05 eV of zero."}, "with_the_guest_on_the_face_of_the_other_material": {"form": "added, 1.8 Å beyond the outermost plane of the face of TiN", "r²SCAN": {"guest_to_neighbours_A": {"Ti": [2.38, 2.39, 2.4]}, "largest_move_of_the_host_A": 0.09, "guest_Bader_charge_e": -1.21, "guest_Hirshfeld_moment_muB": 0.14, "change_in_work_function_eV": -0.22, "segregation_energy_eV": -0.36}, "PBEsol": {"guest_Hirshfeld_moment_muB": 0.04}, "RPBE": {"guest_Hirshfeld_moment_muB": 0.08}, "change_in_work_of_separation_eV_per_guest": {"r²SCAN": 0.27, "PBEsol": 0.38, "RPBE": 0.03}, "at_this_coverage": {"r²SCAN": {"J_m2": 0.04, "percent_of_the_clean_work": 0.9}}, "agreement": "In r²SCAN and PBEsol it raises the work of this parting, which isn't the easiest. In RPBE the value is within 0.05 eV of zero. They span 0.35 eV, or 92% of the largest."}, "notes_on_the_results": {"doubts": ["In r²SCAN, PBEsol and RPBE, on the faces, the cell without the guest is magnetic, and the guest can change its moments."]}}, "structure": {"about": "The lowest form at the interface, relaxed in r²SCAN, in Å, from the guest outwards. The interface is normal to z.", "cell": [[7.276, 2.573, 0.0], [-1.819, 12.863, 0.0], [1.408, 1.398, 23.122]], "atoms": "Ru 0.00 0.00 0.00; Ti 0.23 -1.27 2.35; Mo -2.68 0.00 0.01; Mo 2.70 -0.03 0.02; Mo 0.91 1.27 -2.20; Mo -0.85 2.57 0.04; Mo -0.93 -1.32 -2.21; Mo 0.83 -2.65 0.03; Ti -1.38 1.29 2.35; Mo -1.81 1.25 -2.18; Mo 1.78 -1.31 -2.20; Ti 1.57 1.29 2.39; Mo 1.87 2.55 0.03; Mo -1.88 -2.60 0.03; N 0.15 0.44 3.55; Ti -2.76 -1.29 2.40; Ti 3.22 -1.27 2.40; N -1.21 -2.11 3.55; Mo -0.01 3.82 -2.16; Mo -3.60 2.54 0.05; Mo -0.02 -0.03 -4.41; Mo 3.55 -2.63 0.03; Mo -3.65 -1.32 -2.20; Mo -0.04 -3.89 -2.19; N 1.74 -2.11 3.55; Ti 0.08 3.87 2.36; N -2.79 0.44 3.57; Ti -1.08 -3.83 2.39; N 3.10 0.45 3.58; N -1.36 3.01 3.56; Ti 1.88 -3.82 2.38; N 1.56 3.01 3.57; Ti -1.28 -0.41 4.76; Ti 1.67 -0.41 4.77; Mo -0.92 2.53 -4.40; Mo 2.73 3.83 -2.17; Mo -2.74 3.82 -2.16; Mo 2.70 -0.03 -4.42; Mo 0.91 5.11 0.05; Mo -2.74 -0.04 -4.41; Mo 0.89 -2.61 -4.41; Mo 2.69 -3.90 -2.18; Ti 0.11 2.16 4.76; Mo -2.77 -3.89 -2.21; Mo -1.00 -5.22 0.02; Ti -2.81 3.88 2.36; Mo 1.81 2.54 -4.41; Mo -1.86 5.10 0.05; Ti 2.99 3.87 2.37; Mo -1.85 -2.61 -4.43; Mo 1.74 -5.22 0.03; Ti 0.29 -2.97 4.77; N 0.38 -4.67 3.55; Ti -2.82 2.16 4.76; Ti 3.05 2.16 4.77; N 0.21 -1.27 6.03; Ti -2.66 -2.97 4.78; Mo -3.65 2.53 -4.39; Mo 3.61 -2.61 -4.41; N -1.32 1.30 6.03; N 1.61 1.30 6.03; N -2.57 -4.68 3.55; Ti 3.24 -2.96 4.77; N 0.08 5.60 3.56; N -2.73 -1.27 6.04; N 3.32 -4.68 3.55; Mo 0.89 5.11 -4.39; Mo 0.89 1.25 -6.66; Ti 0.48 -6.40 2.37; Mo -0.92 -1.32 -6.66; Mo -0.93 -5.18 -4.41; Ti -1.39 4.74 4.76; Mo 0.88 -6.47 -2.17; Ti 1.53 4.74 4.76; N 3.16 -1.27 6.03; Mo 1.80 6.39 -2.16; Mo -1.84 5.11 -4.39; Mo -1.84 1.25 -6.65; Mo 1.80 -1.32 -6.65; Mo 1.79 -5.18 -4.40; Ti 1.57 6.46 2.37; Mo -1.86 -6.47 -2.17; N 0.10 3.88 6.03; N -2.84 5.61 3.56; N -1.17 -3.84 6.03; Ti -2.45 -6.40 2.37; N 3.00 5.59 3.57; Ti 0.17 0.44 7.29; N 1.78 -3.84 6.02; Ti -1.09 -5.53 4.77; Ti 1.84 -5.54 4.77; Mo -0.02 3.82 -6.64; Ti -1.24 -2.14 7.29; N -2.83 3.88 6.02; Mo -0.02 -3.90 -6.64; Mo -3.66 -1.32 -6.66; Ti 1.70 -2.14 7.28; N 3.03 3.88 6.03; Ti -2.75 0.44 7.29; Ti 3.10 0.43 7.29; Ti -1.33 3.02 7.29; Ti 1.60 3.02 7.29; Mo 2.66 7.65 0.04; Mo 2.71 3.82 -6.64; Mo -2.75 3.82 -6.63; Mo 2.71 -3.89 -6.64; Mo -2.75 -3.89 -6.65; N 4.73 -3.84 6.02; N -1.31 -0.42 8.50; N 1.62 -0.43 8.50; Ti 0.32 -4.71 7.28; N 0.13 2.16 8.49; Mo -0.02 -0.03 -8.89; N -1.42 6.45 6.02; N 1.52 6.45 6.02; N 0.23 -3.00 8.51; Ti -2.63 -4.71 7.28; Ti 0.07 5.60 7.29; N -2.79 2.17 8.49; Ti 2.95 7.32 4.77; Ti 3.27 -4.70 7.28; Mo -0.94 2.53 -8.87; N 3.05 2.15 8.49; Mo 2.72 -0.03 -8.89; Mo 0.91 -2.61 -8.88; Mo 0.89 -6.47 -6.63; Mo -2.75 -0.04 -8.89; Mo -2.75 -7.75 -4.40; Mo 1.80 6.39 -6.63; Mo 1.79 2.53 -8.89; N -2.72 -3.00 8.51; Mo -1.82 -2.61 -8.89; Mo -1.84 -6.47 -6.63; N 3.19 -3.00 8.50; Ti -2.87 5.59 7.29; Ti 3.01 5.60 7.29; Ti 0.12 -1.28 9.69; N -1.36 4.74 8.49; N 1.57 4.74 8.49; Ti -1.33 1.31 9.69; Ti 1.57 1.30 9.69; Mo -3.67 2.53 -8.86; Ti -2.80 -1.28 9.69; N -1.12 -5.56 8.49; Ti 3.06 -1.27 9.68; Mo 0.88 5.10 -8.85; Mo -0.91 -5.18 -8.85; N 1.84 -5.56 8.49; Mo -1.85 5.10 -8.84; Mo 1.81 -5.18 -8.84; Ti 0.15 3.89 9.69; Ti -1.26 -3.84 9.67; Ti 1.72 -3.83 9.66; Ti -2.77 3.89 9.68; Ti 3.05 3.88 9.69; Mo -3.64 -5.18 -8.86; Mo 0.86 1.24 -11.11; Mo -0.89 -1.30 -11.11; Mo 1.86 -1.29 -11.09; Mo -1.90 1.23 -11.11; Ti 4.70 -3.82 9.66; N 2.97 7.31 8.49; Mo -0.10 3.78 -11.07; Ti -1.41 6.47 9.66; Mo 0.05 -3.86 -11.08; Ti 1.56 6.47 9.67; Mo -3.65 -1.32 -11.11; Mo -2.80 3.78 -11.06; Mo -2.68 -3.86 -11.08; Mo 2.77 -3.87 -11.09; Mo -2.75 -7.76 -8.83; Mo -4.65 1.22 -11.09; Mo 0.92 -6.48 -11.08; Mo 1.79 6.37 -11.06; Mo -1.78 -6.46 -11.09"}, "run_times": ["relaxations with the learned potential PET-MAD, which propose the guest's sites, 3 runs (128 to 175 atoms): 114 to 153 s each on 16 vCPUs (AMD EPYC).", "r²SCAN relaxation, 15 runs (128 to 175 atoms): 151 to 1,367 s each on 8 vCPUs (AMD EPYC, Intel Xeon).", "r²SCAN single point, with a search for lower electronic states, in the DFT code, 3 runs (128 to 175 atoms): 35 to 68 s each on one H200.", "r²SCAN single point, with a search for lower electronic states, in the DFT code, 9 runs (128 to 175 atoms): 690 to 3,091 s each on 16 vCPUs (AMD EPYC, Intel Xeon).", "PBEsol stresses of the perfect crystal, for its lattice, in the DFT code (1 atoms): 5 s on 16 vCPUs (AMD EPYC).", "PBEsol single point, with a search for lower electronic states, in the DFT code, 3 runs (128 to 175 atoms): 269 to 579 s each on 16 vCPUs (AMD EPYC, Intel Xeon).", "RPBE stresses of the perfect crystal, for its lattice, in the DFT code (1 atoms): 4 s on 16 vCPUs (AMD EPYC).", "RPBE single point, with a search for lower electronic states, in the DFT code, 3 runs (128 to 175 atoms): 164 to 766 s each on 16 vCPUs (AMD EPYC, Intel Xeon).", "PBEsol single point, with a search for lower electronic states, in the DFT code, 4 runs (175 to 176 atoms): 31 to 78 s each on one H100.", "RPBE single point, with a search for lower electronic states, in the DFT code, 3 runs (175 to 176 atoms): 31 to 112 s each on one H100.", "r²SCAN relaxation (175 atoms): 43 s on one H200.", "r²SCAN relaxation, in which at least one calculation stopped for want of memory, 3 runs: 536 to 1,471 s each on 16 vCPUs (AMD EPYC, Intel Xeon).", "r²SCAN relaxation, 3 runs (175 to 176 atoms): 425 to 2,075 s each on 32 vCPUs (AMD EPYC, Intel Xeon).", "r²SCAN relaxation, 2 runs (175 to 176 atoms): 37 to 85 s each on one H100.", "r²SCAN single point, with a search for lower electronic states, in the DFT code, 2 runs (175 to 176 atoms): 63 to 104 s each on one H100.", "RPBE single point, with a search for lower electronic states, in the DFT code (175 atoms): 37 s on one H200."]}